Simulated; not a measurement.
{"formula": "La3NiSn", "space_group": "P6_3/mmc", "property": "Mössbauer parameters", "of": {"nucleus": "119Sn"}, "method": {"name": "r²SCAN", "program": "dft", "known_error": "In our tests its isomer shifts missed 27 measured ones by 0.12 mm/s on average, and its splittings were typically a quarter off, and too large for tin(II)."}, "notes": ["The parameters are for atoms at rest. Velocities are for the γ ray of 23.87 keV. The splitting has the sign of eQVzz, for the excited level's tabulated quadrupole moment Q of −132 mb (Stone, IAEA, INDC(NDS)-0833, 2021).", "The isomer shift is against CaSnO₃ or SnO₂, from the density at the nucleus by a straight line that is fitted to the measured shifts of 27 sites. How well it ranks similar crystals hasn't been tested.", "Spin–orbit coupling is left out, which can move the gradients at and beside Sn. In our tests it moved some heavy elements' by next to nothing, and Bi's in Bi₂Se₃ by over half."], "structure": {"cell": {"a": 7.556, "c": 5.786}, "sites": [["La", "6h", 0.8175, 0.635, 0.25], ["Ni", "2a", 0, 0, 0], ["Sn", "2c", "1/3", "2/3", 0.25]], "relaxed_in": "r²SCAN", "starting_structure": "a calculated one from the Alexandria database"}, "values": {"sites": {"Sn": {"isomer_shift_mm_per_s": 1.84, "quadrupole_splitting_mm_per_s": 0.43, "Vzz_1e21_V_per_m2": -5.21, "asymmetry": 0, "Vzz_axis": "along c"}}}, "ground_state": {"method": "r²SCAN", "program": "dft", "energy_above_hull_meV_per_atom": 79, "magnetic_order": "none"}, "notes_on_the_results": {"notes": ["By Löwdin's projections, Sn's valence shell holds 1.42 s and 3.02 p electrons, of which the p orbital along the axis of Vzz holds 0.99 electrons, and the two across it 1.02 each on average. These counts move charge from anions to cations, so they compare only between sites with like neighbours, and to about 0.03 electron. In our tests an imbalance of under 0.2 electron followed the gradient poorly. In a few test crystals an s electron was worth about +3.6 mm/s of shift, and a p electron −0.4."]}, "run_times": {"this_property": ["r²SCAN single point with electric field gradients, 2 runs (10 atoms): 16 s (891 k-points) and 24 s (1,694 k-points) on 16 vCPUs (AMD EPYC).", "r²SCAN single point (10 atoms, 441 k-points): 38 s on 4 vCPUs (AMD EPYC).", "Together these used 13 vCPU-minutes."]}}